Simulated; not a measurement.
{"formula": "K2Fe2CrSe4", "space_group": "C2/m", "property": "band gap", "method": {"name": "HSE06, without phonons or spin–orbit coupling", "program": "dft", "known_error": "In our tests on 44 magnetic insulators of 3d metals, HSE06 missed the measured gap, mostly an edge of absorption, by 0.7 eV on average, and was usually too wide."}, "notes": ["Whether the gap is direct is judged in the zone of the magnetic cell, which is twice as large as the crystal's primitive cell and folds its bands.", "HSE06 can open a false gap in a magnetic chalcogenide, pnictide or intermetallic compound of V, Cr, Fe, Co or Ni that is really a metal, or make a real gap far too wide: in one of our tests three times the measured one.", "The remaining notes are on the crystal's structure and ground state.", "r²SCAN's large moments can open a gap in a chalcogenide or pnictide of Fe, Co or Ni that is really a metal, as FeSe is, though a real gap may also be over twice as wide.", "r²SCAN can choose the wrong magnetic order, or give one to a crystal that really has none.", "r²SCAN puts the magnetic metals Cr, Fe and Co too low in energy beside many of their compounds, so this crystal's energy above the hull may be too high."], "caution": "Some of these results are doubtful; see the notes after them.", "structure": {"cell": {"a": 15.052, "b": 3.826, "c": 7.741, "beta": 108.4}, "sites": [["K", "4i", 0.1236, 0, 0.5408], ["Fe", "4i", 0.3142, 0, 0.0081], ["Cr", "2a", 0, 0, 0], ["Se", "4i", 0.2069, 0, 0.201], ["Se", "4i", 0.4766, 0, 0.2095]], "relaxed_in": "r²SCAN", "starting_structure": "a calculated one from the Alexandria database"}, "values": {"band_gap_eV": 1.53, "gap_type": "direct", "least_direct_gap_eV": 1.53}, "ground_state": {"method": "r²SCAN", "program": "dft", "energy_above_hull_meV_per_atom": 41, "band_gap_eV": 0.26, "magnetic_order": "antiferromagnetic", "kind_of_order_is_decided_in_this_method": false}, "notes_on_the_results": {"notes": ["HSE06's state is the lower of two that were found with the d or f orbitals filled differently, by 16 meV per atom.", "The remaining notes are on the crystal's structure and ground state.", "The magnetic order is undecided, since the lowest states are too close to rank with confidence."]}, "run_times": {"this_property": ["HSE06 single point with band energies (18 atoms, 24 k-points, bands at 10 k-points, spin-polarised): 51 s on 16 vCPUs (AMD EPYC).", "HSE06 single point with band energies (18 atoms, 24 k-points, bands at 10 k-points, spin-polarised): 52 s on 32 vCPUs (AMD EPYC).", "PBEsol+U single point, 2 runs (18 atoms, 12 k-points, spin-polarised): 8 s each on 4 vCPUs (AMD EPYC).", "PBEsol+U search for the lowest filling of the orbitals (18 atoms, 12 k-points, spin-polarised, light settings): 2.8 min on 4 vCPUs (AMD EPYC).", "Together these used 53 vCPU-minutes."]}}